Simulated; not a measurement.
{"formula": "AuRhS2", "space_group": "R-3m", "property": "elastic stiffness", "method": {"name": "r²SCAN, from the stresses under strains of about 1% with the atoms relaxed, at 0 K", "program": "dft", "known_error": "In our tests of r²SCAN on semiconductors and insulators without moments, the bulk modulus was typically 6% from the measured one (167 crystals), and the shear modulus 4%, mostly too high (57)."}, "notes": ["The constants are the independent ones, in Voigt's notation, with x along a and y in the plane of a and b.", "The first three moduli are a polycrystal's, as Hill's means of Reuss's and Voigt's bounds, and they give the sound speeds and the Debye temperature. The hydrostatic bulk modulus is a single crystal's, in the limit of zero pressure. The minimum conductivity is Cahill's estimate of what vibrations alone would carry in the same solid fully disordered, at high temperature, and isn't the crystal's.", "An elastically stable crystal can still have unstable vibrations.", "The values leave out spin–orbit coupling."], "caution": "Some of these results are doubtful; see the notes after them.", "structure": {"cell": {"a": 3.548, "c": 20.897}, "sites": [["Au", "3a", 0, 0, 0], ["Rh", "3b", 0, 0, 0.5], ["S", "6c", 0, 0, 0.1099]], "relaxed_in": "r²SCAN", "starting_structure": "a calculated one from the Open Quantum Materials Database"}, "values": {"bulk_modulus_GPa": 116, "shear_modulus_GPa": 36.6, "young_modulus_GPa": 99.3, "poisson_ratio": 0.36, "elastically_stable": true, "elastic_constants_GPa": {"C11": 151, "C12": 64.4, "C13": 92.0, "C33": 327, "C44": 20.0, "C14": -2.5}, "density_g_per_cm3": 7.96, "hydrostatic_bulk_modulus_GPa": 107, "bulk_modulus_bounds_GPa": [107, 125], "shear_modulus_bounds_GPa": [31.1, 42.1], "universal_anisotropy_index": 1.9, "bulk_over_shear_modulus": 3.17, "young_moduli_along_x_y_z_GPa": [113, 113, 249], "linear_compressibilities_along_x_y_z_per_TPa": [4.39, 4.39, 0.59], "longitudinal_sound_speed_km_per_s": 4.55, "transverse_sound_speed_km_per_s": 2.14, "mean_sound_speed_km_per_s": 2.41, "debye_temperature_K": 269, "minimum_lattice_thermal_conductivity_W_per_m_K": 0.69}, "ground_state": {"method": "r²SCAN", "program": "dft", "energy_above_hull_meV_per_atom": 0, "magnetic_order": "none"}, "notes_on_the_results": {"notes": ["The crystal is so anisotropic that its polycrystal's shear modulus, and what follows from that, is only a rough guide.", "The remaining notes are on the crystal's structure and ground state.", "At its size, the gap in r²SCAN is typically 20 to 40% too narrow, by our tests, and can be under half the real one."]}, "run_times": {"this_property": ["r²SCAN relaxation in a fixed cell for the elastic constants, 5 runs (4 atoms, 256 k-points): from 6 s to 13 s (both of those: 3 steps) on 4 vCPUs (AMD EPYC), summing to 45 s."]}}